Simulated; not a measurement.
{"series": "XPS shifts: single H atoms in oxygen vacancies in amorphous In–Ga–Zn oxides with In:Ga = 5:1", "what_changes": "Zn's share of the cations, and the rate of cooling where the members' names differ in it", "about": "These values are gathered from the members' own records, and the series may have further members that aren't given here. A pair of members is compared in the methods that have both. The methods disagree on it if two put it in opposite orders, each by more than any stated margin, and it's otherwise too close to tell if one is within that margin. Signs are counted likewise. A percentage is null where the mean size is within the margin. Agreement between methods doesn't show that they're right.", "quantities": [{"quantity": "the mean over a film of the Ga 2p shift of a metal with a share of the trapped electrons at charge −1 (with two electrons trapped on metals), with the hole, in eV", "methods_and_checks": ["Plane-wave PAW DFT in VASP 6.6.1, with the potentials In_d, Ga_d_GW, Zn, O and H, at 450 eV, in a periodic amorphous cell of about 72 metal atoms, made self-consistent at the one k-point (¼, ¼, ¼). Each run begins with a rough one in PBEsol, which in a charged cell gives a BRMIX warning, as it starts from neutral atoms. Every run is a single point at a structure that r²SCAN relaxed in our DFT code, in a cell that a learned potential had quenched. A defect's structure is a minimum from a search about one site. It needn't be the lowest there, nor its charge the stable one. The cell has one defect for about 100 O, and a uniform background cancels any charge. Its O are matched to the perfect film's by the least movement, which also names any vacant site, and a distance from the defect is from the nearest of that site and its H. r²SCAN and LAK are meta-GGAs, and HSE06 is a screened hybrid. A shift is a core electron's binding energy, as XPS sees it, less its element's mean in the perfect cell. An initial-state shift has no hole, and is that of the depth of r²SCAN's 1s level, for the metals too. A shift with the hole comes from the cost in total energy of taking an electron from one atom's O 1s, In 3d, Ga 2p or Zn 2p shell and out of the cell, while the valence electrons relax, without spin, and the atoms and the other core electrons are held. That cost less the 1s level's depth is set against its mean over eight O, or two atoms of that metal, drawn at random from the perfect cell, and the difference is added to the initial-state shift. A defect's cell is aligned with the perfect one on the levels of the half of the atoms that lie furthest from the defect. The atoms described are any hydroxyl's O, the nearest metal to any H on metal and, where electrons are trapped, the nearby metal or pair of metals whose spheres gain most s electrons in r²SCAN. Beside an H, those must also match the metals that hold the electrons in our DFT code. If that leaves no O or no metal, the most changed one is added, which is that within 4 Å whose 1s level the defect moves most, up or down. In, Ga and Zn count as bonded to O within 2.65, 2.35 and 2.5 Å, and to H within 2.45, 2.2 and 2.25, and H to O within 1.3. An initial-state shift can have the wrong sign beside a defect: in our first 450 or so defects, r²SCAN's hole added 0.4 to 1.0 eV at a hydroxyl, and took 0.3 to 1.0 eV from a metal with trapped electrons, 0.2 ± 0.1 from a hydride's metal and 0.1 ± 0.2 from an O beside a vacancy. Beside a charged defect that was alone, with no free carriers, the shifts would be roughly 0.2 eV higher for each positive charge and lower for each negative one, which can be 100% of them, and that isn't added. The few drawn atoms leave the zero of the shifts with a hole unsure by about 0.04 eV, or 8% of a shift of 0.5 eV. In five defects' cells, a cutoff of 600 eV or four k-points moved r²SCAN's shifts by at most 0.01 eV, or 2% of their mean size. Between gases, such shifts were within about 5% of those of PySCF with all electrons, though each metal had only two or three gases. No larger cell was tried, and no second code has repeated a film. Against hydroxyls' measured O 1s shifts in eight crystalline hydroxides and oxyhydroxides, r²SCAN's were 14% (0.16 eV) off on average, mostly too small, which passes our bar of 25%. LAK's and HSE06's were 12% off. In amorphous InGaZnO₄, ZnGa₂O₄ and ZnAl₂O₄, seven separations of O 1s from a metal's line, less the same in that metal's own oxide, were 92% (0.23 eV) off in r²SCAN, which misses that bar, though the sources themselves scatter by 0.1 to 0.3 eV. The shifts of metal–metal bonds in GaSe and InSe had the right sign and were 33% too small, but are too few for a test. No shift at a vacancy or a hydride was checked. Sites with no such form, which can be most of them, give no value. Two sites that lead to one form count once, and a quantity is over those that have it in all its methods. The methods share their atoms, so they can agree on a difference that is only the sample's scatter."], "members": [{"member": "In:Ga:Zn = 5:1:3, cooled at 10 K/ps", "note": "Over 4 values, with a standard error of about 0.15. In 3, the form is shallow in r²SCAN, and may ionise in a larger cell. In 2, the form lies over another that a wider search found at its site. In 4, the form is of a sort that in HSE06 is almost never as stable as charge +1, except in Ga-rich films with no In.", "r²SCAN": -0.39, "LAK": -0.41, "HSE06": -0.41}, {"member": "In:Ga:Zn = 5:1:6, cooled at 10 K/ps", "note": "Over 5 values, with a standard error of about 0.13. In 5, the form is shallow in r²SCAN, and may ionise in a larger cell. In 5, the form is of a sort that in HSE06 is almost never as stable as charge +1, except in Ga-rich films with no In. In 3, the form lies over another that a wider search found at its site.", "r²SCAN": -0.57, "LAK": -0.61, "HSE06": -0.62}], "agreement": {"margin": 0.21, "all methods": {"on_each_member's_sign": {"agree": 2, "disagree": 0}, "on_each_pair's_order": {"agree": 0, "disagree": 0, "too_close_to_tell": 1}}, "LAK against r²SCAN": {"on_each_member's_sign": {"agree": 2, "disagree": 0}, "on_each_pair's_order": {"agree": 0, "disagree": 0, "too_close_to_tell": 1}, "mean_difference": -0.03, "mean_absolute_difference_as_percent_of_the_mean_size": 6.2, "mean_absolute_difference_in_changes_between_members_as_percent_of_their_mean_size": null}, "HSE06 against r²SCAN": {"on_each_member's_sign": {"agree": 2, "disagree": 0}, "on_each_pair's_order": {"agree": 0, "disagree": 0, "too_close_to_tell": 1}, "mean_difference": -0.035, "mean_absolute_difference_as_percent_of_the_mean_size": 7.3, "mean_absolute_difference_in_changes_between_members_as_percent_of_their_mean_size": null}}}, {"quantity": "the mean over a film of the Ga 2p shift of the nearest metal to an H on metal at charge +1, with the hole, in eV", "methods_and_checks": ["Plane-wave PAW DFT in VASP 6.6.1, with the potentials In_d, Ga_d_GW, Zn, O and H, at 450 eV, in a periodic amorphous cell of about 72 metal atoms, made self-consistent at the one k-point (¼, ¼, ¼). Each run begins with a rough one in PBEsol, which in a charged cell gives a BRMIX warning, as it starts from neutral atoms. Every run is a single point at a structure that r²SCAN relaxed in our DFT code, in a cell that a learned potential had quenched. A defect's structure is a minimum from a search about one site. It needn't be the lowest there, nor its charge the stable one. The cell has one defect for about 100 O, and a uniform background cancels any charge. Its O are matched to the perfect film's by the least movement, which also names any vacant site, and a distance from the defect is from the nearest of that site and its H. r²SCAN and LAK are meta-GGAs, and HSE06 is a screened hybrid. A shift is a core electron's binding energy, as XPS sees it, less its element's mean in the perfect cell. An initial-state shift has no hole, and is that of the depth of r²SCAN's 1s level, for the metals too. A shift with the hole comes from the cost in total energy of taking an electron from one atom's O 1s, In 3d, Ga 2p or Zn 2p shell and out of the cell, while the valence electrons relax, without spin, and the atoms and the other core electrons are held. That cost less the 1s level's depth is set against its mean over eight O, or two atoms of that metal, drawn at random from the perfect cell, and the difference is added to the initial-state shift. A defect's cell is aligned with the perfect one on the levels of the half of the atoms that lie furthest from the defect. The atoms described are any hydroxyl's O, the nearest metal to any H on metal and, where electrons are trapped, the nearby metal or pair of metals whose spheres gain most s electrons in r²SCAN. Beside an H, those must also match the metals that hold the electrons in our DFT code. If that leaves no O or no metal, the most changed one is added, which is that within 4 Å whose 1s level the defect moves most, up or down. In, Ga and Zn count as bonded to O within 2.65, 2.35 and 2.5 Å, and to H within 2.45, 2.2 and 2.25, and H to O within 1.3. An initial-state shift can have the wrong sign beside a defect: in our first 450 or so defects, r²SCAN's hole added 0.4 to 1.0 eV at a hydroxyl, and took 0.3 to 1.0 eV from a metal with trapped electrons, 0.2 ± 0.1 from a hydride's metal and 0.1 ± 0.2 from an O beside a vacancy. Beside a charged defect that was alone, with no free carriers, the shifts would be roughly 0.2 eV higher for each positive charge and lower for each negative one, which can be 100% of them, and that isn't added. The few drawn atoms leave the zero of the shifts with a hole unsure by about 0.04 eV, or 8% of a shift of 0.5 eV. In five defects' cells, a cutoff of 600 eV or four k-points moved r²SCAN's shifts by at most 0.01 eV, or 2% of their mean size. Between gases, such shifts were within about 5% of those of PySCF with all electrons, though each metal had only two or three gases. No larger cell was tried, and no second code has repeated a film. Against hydroxyls' measured O 1s shifts in eight crystalline hydroxides and oxyhydroxides, r²SCAN's were 14% (0.16 eV) off on average, mostly too small, which passes our bar of 25%. LAK's and HSE06's were 12% off. In amorphous InGaZnO₄, ZnGa₂O₄ and ZnAl₂O₄, seven separations of O 1s from a metal's line, less the same in that metal's own oxide, were 92% (0.23 eV) off in r²SCAN, which misses that bar, though the sources themselves scatter by 0.1 to 0.3 eV. The shifts of metal–metal bonds in GaSe and InSe had the right sign and were 33% too small, but are too few for a test. No shift at a vacancy or a hydride was checked. Sites with no such form, which can be most of them, give no value. Two sites that lead to one form count once, and a quantity is over those that have it in all its methods. The methods share their atoms, so they can agree on a difference that is only the sample's scatter."], "members": [{"member": "In:Ga:Zn = 5:1:3, cooled at 10 K/ps", "note": "Over 5 values, with a standard error of about 0.11.", "r²SCAN": 0.4, "LAK": 0.41, "HSE06": 0.43}, {"member": "In:Ga:Zn = 5:1:6, cooled at 10 K/ps", "note": "Over 6 values, with a standard error of about 0.09.", "r²SCAN": 0.23, "LAK": 0.22, "HSE06": 0.24}], "agreement": {"margin": 0.15, "all methods": {"on_each_member's_sign": {"agree": 2, "disagree": 0}, "on_each_pair's_order": {"agree": 1, "disagree": 0}}, "LAK against r²SCAN": {"on_each_member's_sign": {"agree": 2, "disagree": 0}, "on_each_pair's_order": {"agree": 1, "disagree": 0}, "mean_difference": 0.0, "mean_absolute_difference_as_percent_of_the_mean_size": 3.2, "mean_absolute_difference_in_changes_between_members_as_percent_of_their_mean_size": 11.8}, "HSE06 against r²SCAN": {"on_each_member's_sign": {"agree": 2, "disagree": 0}, "on_each_pair's_order": {"agree": 1, "disagree": 0}, "mean_difference": 0.02, "mean_absolute_difference_as_percent_of_the_mean_size": 6.3, "mean_absolute_difference_in_changes_between_members_as_percent_of_their_mean_size": 11.8}}}, {"quantity": "the mean over a film of the In 3d shift of a metal with a share of the trapped electrons at charge −1 (with two electrons trapped on metals), with the hole, in eV", "methods_and_checks": ["Plane-wave PAW DFT in VASP 6.6.1, with the potentials In_d, Ga_d_GW, Zn, O and H, at 450 eV, in a periodic amorphous cell of about 72 metal atoms, made self-consistent at the one k-point (¼, ¼, ¼). Each run begins with a rough one in PBEsol, which in a charged cell gives a BRMIX warning, as it starts from neutral atoms. Every run is a single point at a structure that r²SCAN relaxed in our DFT code, in a cell that a learned potential had quenched. A defect's structure is a minimum from a search about one site. It needn't be the lowest there, nor its charge the stable one. The cell has one defect for about 100 O, and a uniform background cancels any charge. Its O are matched to the perfect film's by the least movement, which also names any vacant site, and a distance from the defect is from the nearest of that site and its H. r²SCAN and LAK are meta-GGAs, and HSE06 is a screened hybrid. A shift is a core electron's binding energy, as XPS sees it, less its element's mean in the perfect cell. An initial-state shift has no hole, and is that of the depth of r²SCAN's 1s level, for the metals too. A shift with the hole comes from the cost in total energy of taking an electron from one atom's O 1s, In 3d, Ga 2p or Zn 2p shell and out of the cell, while the valence electrons relax, without spin, and the atoms and the other core electrons are held. That cost less the 1s level's depth is set against its mean over eight O, or two atoms of that metal, drawn at random from the perfect cell, and the difference is added to the initial-state shift. A defect's cell is aligned with the perfect one on the levels of the half of the atoms that lie furthest from the defect. The atoms described are any hydroxyl's O, the nearest metal to any H on metal and, where electrons are trapped, the nearby metal or pair of metals whose spheres gain most s electrons in r²SCAN. Beside an H, those must also match the metals that hold the electrons in our DFT code. If that leaves no O or no metal, the most changed one is added, which is that within 4 Å whose 1s level the defect moves most, up or down. In, Ga and Zn count as bonded to O within 2.65, 2.35 and 2.5 Å, and to H within 2.45, 2.2 and 2.25, and H to O within 1.3. An initial-state shift can have the wrong sign beside a defect: in our first 450 or so defects, r²SCAN's hole added 0.4 to 1.0 eV at a hydroxyl, and took 0.3 to 1.0 eV from a metal with trapped electrons, 0.2 ± 0.1 from a hydride's metal and 0.1 ± 0.2 from an O beside a vacancy. Beside a charged defect that was alone, with no free carriers, the shifts would be roughly 0.2 eV higher for each positive charge and lower for each negative one, which can be 100% of them, and that isn't added. The few drawn atoms leave the zero of the shifts with a hole unsure by about 0.04 eV, or 8% of a shift of 0.5 eV. In five defects' cells, a cutoff of 600 eV or four k-points moved r²SCAN's shifts by at most 0.01 eV, or 2% of their mean size. Between gases, such shifts were within about 5% of those of PySCF with all electrons, though each metal had only two or three gases. No larger cell was tried, and no second code has repeated a film. Against hydroxyls' measured O 1s shifts in eight crystalline hydroxides and oxyhydroxides, r²SCAN's were 14% (0.16 eV) off on average, mostly too small, which passes our bar of 25%. LAK's and HSE06's were 12% off. In amorphous InGaZnO₄, ZnGa₂O₄ and ZnAl₂O₄, seven separations of O 1s from a metal's line, less the same in that metal's own oxide, were 92% (0.23 eV) off in r²SCAN, which misses that bar, though the sources themselves scatter by 0.1 to 0.3 eV. The shifts of metal–metal bonds in GaSe and InSe had the right sign and were 33% too small, but are too few for a test. No shift at a vacancy or a hydride was checked. Sites with no such form, which can be most of them, give no value. Two sites that lead to one form count once, and a quantity is over those that have it in all its methods. The methods share their atoms, so they can agree on a difference that is only the sample's scatter."], "members": [{"member": "In:Ga:Zn = 5:1:3, cooled at 10 K/ps", "note": "Over 30 values, with a standard error of about 0.04. In 25, the form is shallow in r²SCAN, and may ionise in a larger cell. In 23, the form lies over another that a wider search found at its site. In 30, the form is of a sort that in HSE06 is almost never as stable as charge +1, except in Ga-rich films with no In.", "r²SCAN": -0.35, "LAK": -0.36, "HSE06": -0.39}, {"member": "In:Ga:Zn = 5:1:6, cooled at 10 K/ps", "note": "Over 29 values, with a standard error of about 0.05. In 21, the form is shallow in r²SCAN, and may ionise in a larger cell. In 7, the form leaves a lasting rearrangement of the film. In 20, the form lies over another that a wider search found at its site. In 29, the form is of a sort that in HSE06 is almost never as stable as charge +1, except in Ga-rich films with no In. In 4, the form relaxes to another structure in HSE06.", "r²SCAN": -0.36, "LAK": -0.38, "HSE06": -0.4}], "agreement": {"margin": 0.08, "all methods": {"on_each_member's_sign": {"agree": 2, "disagree": 0}, "on_each_pair's_order": {"agree": 0, "disagree": 0, "too_close_to_tell": 1}}, "LAK against r²SCAN": {"on_each_member's_sign": {"agree": 2, "disagree": 0}, "on_each_pair's_order": {"agree": 0, "disagree": 0, "too_close_to_tell": 1}, "mean_difference": -0.015, "mean_absolute_difference_as_percent_of_the_mean_size": 4.2, "mean_absolute_difference_in_changes_between_members_as_percent_of_their_mean_size": null}, "HSE06 against r²SCAN": {"on_each_member's_sign": {"agree": 2, "disagree": 0}, "on_each_pair's_order": {"agree": 0, "disagree": 0, "too_close_to_tell": 1}, "mean_difference": -0.04, "mean_absolute_difference_as_percent_of_the_mean_size": 11.3, "mean_absolute_difference_in_changes_between_members_as_percent_of_their_mean_size": null}}}, {"quantity": "the mean over a film of the In 3d shift of the nearest metal to an H on metal at charge +1, with the hole, in eV", "methods_and_checks": ["Plane-wave PAW DFT in VASP 6.6.1, with the potentials In_d, Ga_d_GW, Zn, O and H, at 450 eV, in a periodic amorphous cell of about 72 metal atoms, made self-consistent at the one k-point (¼, ¼, ¼). Each run begins with a rough one in PBEsol, which in a charged cell gives a BRMIX warning, as it starts from neutral atoms. Every run is a single point at a structure that r²SCAN relaxed in our DFT code, in a cell that a learned potential had quenched. A defect's structure is a minimum from a search about one site. It needn't be the lowest there, nor its charge the stable one. The cell has one defect for about 100 O, and a uniform background cancels any charge. Its O are matched to the perfect film's by the least movement, which also names any vacant site, and a distance from the defect is from the nearest of that site and its H. r²SCAN and LAK are meta-GGAs, and HSE06 is a screened hybrid. A shift is a core electron's binding energy, as XPS sees it, less its element's mean in the perfect cell. An initial-state shift has no hole, and is that of the depth of r²SCAN's 1s level, for the metals too. A shift with the hole comes from the cost in total energy of taking an electron from one atom's O 1s, In 3d, Ga 2p or Zn 2p shell and out of the cell, while the valence electrons relax, without spin, and the atoms and the other core electrons are held. That cost less the 1s level's depth is set against its mean over eight O, or two atoms of that metal, drawn at random from the perfect cell, and the difference is added to the initial-state shift. A defect's cell is aligned with the perfect one on the levels of the half of the atoms that lie furthest from the defect. The atoms described are any hydroxyl's O, the nearest metal to any H on metal and, where electrons are trapped, the nearby metal or pair of metals whose spheres gain most s electrons in r²SCAN. Beside an H, those must also match the metals that hold the electrons in our DFT code. If that leaves no O or no metal, the most changed one is added, which is that within 4 Å whose 1s level the defect moves most, up or down. In, Ga and Zn count as bonded to O within 2.65, 2.35 and 2.5 Å, and to H within 2.45, 2.2 and 2.25, and H to O within 1.3. An initial-state shift can have the wrong sign beside a defect: in our first 450 or so defects, r²SCAN's hole added 0.4 to 1.0 eV at a hydroxyl, and took 0.3 to 1.0 eV from a metal with trapped electrons, 0.2 ± 0.1 from a hydride's metal and 0.1 ± 0.2 from an O beside a vacancy. Beside a charged defect that was alone, with no free carriers, the shifts would be roughly 0.2 eV higher for each positive charge and lower for each negative one, which can be 100% of them, and that isn't added. The few drawn atoms leave the zero of the shifts with a hole unsure by about 0.04 eV, or 8% of a shift of 0.5 eV. In five defects' cells, a cutoff of 600 eV or four k-points moved r²SCAN's shifts by at most 0.01 eV, or 2% of their mean size. Between gases, such shifts were within about 5% of those of PySCF with all electrons, though each metal had only two or three gases. No larger cell was tried, and no second code has repeated a film. Against hydroxyls' measured O 1s shifts in eight crystalline hydroxides and oxyhydroxides, r²SCAN's were 14% (0.16 eV) off on average, mostly too small, which passes our bar of 25%. LAK's and HSE06's were 12% off. In amorphous InGaZnO₄, ZnGa₂O₄ and ZnAl₂O₄, seven separations of O 1s from a metal's line, less the same in that metal's own oxide, were 92% (0.23 eV) off in r²SCAN, which misses that bar, though the sources themselves scatter by 0.1 to 0.3 eV. The shifts of metal–metal bonds in GaSe and InSe had the right sign and were 33% too small, but are too few for a test. No shift at a vacancy or a hydride was checked. Sites with no such form, which can be most of them, give no value. Two sites that lead to one form count once, and a quantity is over those that have it in all its methods. The methods share their atoms, so they can agree on a difference that is only the sample's scatter."], "members": [{"member": "In:Ga:Zn = 5:1:3, cooled at 10 K/ps", "note": "Over 7 values, with a standard error of about 0.11. In 2, the form relaxes to another structure in HSE06. In 1, the form leaves a lasting rearrangement of the film.", "r²SCAN": 0.24, "LAK": 0.26, "HSE06": 0.26}, {"member": "In:Ga:Zn = 5:1:6, cooled at 10 K/ps", "note": "Over 7 values, with a standard error of about 0.04. In 1, the form lies over another that a wider search found at its site. In 2, the form leaves a lasting rearrangement of the film.", "r²SCAN": 0.17, "LAK": 0.16, "HSE06": 0.18}], "agreement": {"margin": 0.15, "all methods": {"on_each_member's_sign": {"agree": 2, "disagree": 0}, "on_each_pair's_order": {"agree": 0, "disagree": 0, "too_close_to_tell": 1}}, "LAK against r²SCAN": {"on_each_member's_sign": {"agree": 2, "disagree": 0}, "on_each_pair's_order": {"agree": 0, "disagree": 0, "too_close_to_tell": 1}, "mean_difference": 0.005, "mean_absolute_difference_as_percent_of_the_mean_size": 7.3, "mean_absolute_difference_in_changes_between_members_as_percent_of_their_mean_size": null}, "HSE06 against r²SCAN": {"on_each_member's_sign": {"agree": 2, "disagree": 0}, "on_each_pair's_order": {"agree": 0, "disagree": 0, "too_close_to_tell": 1}, "mean_difference": 0.015, "mean_absolute_difference_as_percent_of_the_mean_size": 7.3, "mean_absolute_difference_in_changes_between_members_as_percent_of_their_mean_size": null}}}, {"quantity": "the mean over a film of the In 3d shift of the nearest metal to an H on metal at charge −1 (with two electrons trapped on metals), with the hole, in eV", "methods_and_checks": ["Plane-wave PAW DFT in VASP 6.6.1, with the potentials In_d, Ga_d_GW, Zn, O and H, at 450 eV, in a periodic amorphous cell of about 72 metal atoms, made self-consistent at the one k-point (¼, ¼, ¼). Each run begins with a rough one in PBEsol, which in a charged cell gives a BRMIX warning, as it starts from neutral atoms. Every run is a single point at a structure that r²SCAN relaxed in our DFT code, in a cell that a learned potential had quenched. A defect's structure is a minimum from a search about one site. It needn't be the lowest there, nor its charge the stable one. The cell has one defect for about 100 O, and a uniform background cancels any charge. Its O are matched to the perfect film's by the least movement, which also names any vacant site, and a distance from the defect is from the nearest of that site and its H. r²SCAN and LAK are meta-GGAs, and HSE06 is a screened hybrid. A shift is a core electron's binding energy, as XPS sees it, less its element's mean in the perfect cell. An initial-state shift has no hole, and is that of the depth of r²SCAN's 1s level, for the metals too. A shift with the hole comes from the cost in total energy of taking an electron from one atom's O 1s, In 3d, Ga 2p or Zn 2p shell and out of the cell, while the valence electrons relax, without spin, and the atoms and the other core electrons are held. That cost less the 1s level's depth is set against its mean over eight O, or two atoms of that metal, drawn at random from the perfect cell, and the difference is added to the initial-state shift. A defect's cell is aligned with the perfect one on the levels of the half of the atoms that lie furthest from the defect. The atoms described are any hydroxyl's O, the nearest metal to any H on metal and, where electrons are trapped, the nearby metal or pair of metals whose spheres gain most s electrons in r²SCAN. Beside an H, those must also match the metals that hold the electrons in our DFT code. If that leaves no O or no metal, the most changed one is added, which is that within 4 Å whose 1s level the defect moves most, up or down. In, Ga and Zn count as bonded to O within 2.65, 2.35 and 2.5 Å, and to H within 2.45, 2.2 and 2.25, and H to O within 1.3. An initial-state shift can have the wrong sign beside a defect: in our first 450 or so defects, r²SCAN's hole added 0.4 to 1.0 eV at a hydroxyl, and took 0.3 to 1.0 eV from a metal with trapped electrons, 0.2 ± 0.1 from a hydride's metal and 0.1 ± 0.2 from an O beside a vacancy. Beside a charged defect that was alone, with no free carriers, the shifts would be roughly 0.2 eV higher for each positive charge and lower for each negative one, which can be 100% of them, and that isn't added. The few drawn atoms leave the zero of the shifts with a hole unsure by about 0.04 eV, or 8% of a shift of 0.5 eV. In five defects' cells, a cutoff of 600 eV or four k-points moved r²SCAN's shifts by at most 0.01 eV, or 2% of their mean size. Between gases, such shifts were within about 5% of those of PySCF with all electrons, though each metal had only two or three gases. No larger cell was tried, and no second code has repeated a film. Against hydroxyls' measured O 1s shifts in eight crystalline hydroxides and oxyhydroxides, r²SCAN's were 14% (0.16 eV) off on average, mostly too small, which passes our bar of 25%. LAK's and HSE06's were 12% off. In amorphous InGaZnO₄, ZnGa₂O₄ and ZnAl₂O₄, seven separations of O 1s from a metal's line, less the same in that metal's own oxide, were 92% (0.23 eV) off in r²SCAN, which misses that bar, though the sources themselves scatter by 0.1 to 0.3 eV. The shifts of metal–metal bonds in GaSe and InSe had the right sign and were 33% too small, but are too few for a test. No shift at a vacancy or a hydride was checked. Sites with no such form, which can be most of them, give no value. Two sites that lead to one form count once, and a quantity is over those that have it in all its methods. The methods share their atoms, so they can agree on a difference that is only the sample's scatter."], "members": [{"member": "In:Ga:Zn = 5:1:3, cooled at 10 K/ps", "note": "Over 5 values, with a standard error of about 0.10. In 4, the form is shallow in r²SCAN, and may ionise in a larger cell. In 5, the form is of a sort that in HSE06 is almost never as stable as charge +1, except in Ga-rich films with no In. In 2, the form lies over another that a wider search found at its site.", "r²SCAN": -0.16, "LAK": -0.18, "HSE06": -0.18}, {"member": "In:Ga:Zn = 5:1:6, cooled at 10 K/ps", "note": "Over 8 values, with a standard error of about 0.08. In 8, the form is shallow in r²SCAN, and may ionise in a larger cell. In 1, the form leaves a lasting rearrangement of the film. In 6, the form lies over another that a wider search found at its site. In 8, the form is of a sort that in HSE06 is almost never as stable as charge +1, except in Ga-rich films with no In.", "r²SCAN": -0.08, "LAK": -0.11, "HSE06": -0.09}], "agreement": {"margin": 0.15, "all methods": {"on_each_member's_sign": {"agree": 1, "disagree": 0, "too_close_to_tell": 1}, "on_each_pair's_order": {"agree": 0, "disagree": 0, "too_close_to_tell": 1}}, "LAK against r²SCAN": {"on_each_member's_sign": {"agree": 1, "disagree": 0, "too_close_to_tell": 1}, "on_each_pair's_order": {"agree": 0, "disagree": 0, "too_close_to_tell": 1}, "mean_difference": -0.025, "mean_absolute_difference_as_percent_of_the_mean_size": null, "mean_absolute_difference_in_changes_between_members_as_percent_of_their_mean_size": null}, "HSE06 against r²SCAN": {"on_each_member's_sign": {"agree": 1, "disagree": 0, "too_close_to_tell": 1}, "on_each_pair's_order": {"agree": 0, "disagree": 0, "too_close_to_tell": 1}, "mean_difference": -0.015, "mean_absolute_difference_as_percent_of_the_mean_size": null, "mean_absolute_difference_in_changes_between_members_as_percent_of_their_mean_size": null}}}, {"quantity": "the mean over a film of the O 1s shift of the most changed O within 4 Å at charge +1, with the hole, in eV", "methods_and_checks": ["Plane-wave PAW DFT in VASP 6.6.1, with the potentials In_d, Ga_d_GW, Zn, O and H, at 450 eV, in a periodic amorphous cell of about 72 metal atoms, made self-consistent at the one k-point (¼, ¼, ¼). Each run begins with a rough one in PBEsol, which in a charged cell gives a BRMIX warning, as it starts from neutral atoms. Every run is a single point at a structure that r²SCAN relaxed in our DFT code, in a cell that a learned potential had quenched. A defect's structure is a minimum from a search about one site. It needn't be the lowest there, nor its charge the stable one. The cell has one defect for about 100 O, and a uniform background cancels any charge. Its O are matched to the perfect film's by the least movement, which also names any vacant site, and a distance from the defect is from the nearest of that site and its H. r²SCAN and LAK are meta-GGAs, and HSE06 is a screened hybrid. A shift is a core electron's binding energy, as XPS sees it, less its element's mean in the perfect cell. An initial-state shift has no hole, and is that of the depth of r²SCAN's 1s level, for the metals too. A shift with the hole comes from the cost in total energy of taking an electron from one atom's O 1s, In 3d, Ga 2p or Zn 2p shell and out of the cell, while the valence electrons relax, without spin, and the atoms and the other core electrons are held. That cost less the 1s level's depth is set against its mean over eight O, or two atoms of that metal, drawn at random from the perfect cell, and the difference is added to the initial-state shift. A defect's cell is aligned with the perfect one on the levels of the half of the atoms that lie furthest from the defect. The atoms described are any hydroxyl's O, the nearest metal to any H on metal and, where electrons are trapped, the nearby metal or pair of metals whose spheres gain most s electrons in r²SCAN. Beside an H, those must also match the metals that hold the electrons in our DFT code. If that leaves no O or no metal, the most changed one is added, which is that within 4 Å whose 1s level the defect moves most, up or down. In, Ga and Zn count as bonded to O within 2.65, 2.35 and 2.5 Å, and to H within 2.45, 2.2 and 2.25, and H to O within 1.3. An initial-state shift can have the wrong sign beside a defect: in our first 450 or so defects, r²SCAN's hole added 0.4 to 1.0 eV at a hydroxyl, and took 0.3 to 1.0 eV from a metal with trapped electrons, 0.2 ± 0.1 from a hydride's metal and 0.1 ± 0.2 from an O beside a vacancy. Beside a charged defect that was alone, with no free carriers, the shifts would be roughly 0.2 eV higher for each positive charge and lower for each negative one, which can be 100% of them, and that isn't added. The few drawn atoms leave the zero of the shifts with a hole unsure by about 0.04 eV, or 8% of a shift of 0.5 eV. In five defects' cells, a cutoff of 600 eV or four k-points moved r²SCAN's shifts by at most 0.01 eV, or 2% of their mean size. Between gases, such shifts were within about 5% of those of PySCF with all electrons, though each metal had only two or three gases. No larger cell was tried, and no second code has repeated a film. Against hydroxyls' measured O 1s shifts in eight crystalline hydroxides and oxyhydroxides, r²SCAN's were 14% (0.16 eV) off on average, mostly too small, which passes our bar of 25%. LAK's and HSE06's were 12% off. In amorphous InGaZnO₄, ZnGa₂O₄ and ZnAl₂O₄, seven separations of O 1s from a metal's line, less the same in that metal's own oxide, were 92% (0.23 eV) off in r²SCAN, which misses that bar, though the sources themselves scatter by 0.1 to 0.3 eV. The shifts of metal–metal bonds in GaSe and InSe had the right sign and were 33% too small, but are too few for a test. No shift at a vacancy or a hydride was checked. Sites with no such form, which can be most of them, give no value. Two sites that lead to one form count once, and a quantity is over those that have it in all its methods. The methods share their atoms, so they can agree on a difference that is only the sample's scatter."], "members": [{"member": "In:Ga:Zn = 5:1:3, cooled at 10 K/ps", "note": "Over 18 values, with a standard error of about 0.09. In 2, the form relaxes to another structure in HSE06. In 2, the form leaves a lasting rearrangement of the film.", "r²SCAN": 0.08, "LAK": 0.08, "HSE06": 0.08}, {"member": "In:Ga:Zn = 5:1:6, cooled at 10 K/ps", "note": "Over 21 values, with a standard error of about 0.09. In 4, the form leaves a lasting rearrangement of the film. In 1, the form lies over another that a wider search found at its site.", "r²SCAN": 0.15, "LAK": 0.16, "HSE06": 0.16}], "agreement": {"margin": 0.13, "all methods": {"on_each_member's_sign": {"agree": 1, "disagree": 0, "too_close_to_tell": 1}, "on_each_pair's_order": {"agree": 0, "disagree": 0, "too_close_to_tell": 1}}, "LAK against r²SCAN": {"on_each_member's_sign": {"agree": 1, "disagree": 0, "too_close_to_tell": 1}, "on_each_pair's_order": {"agree": 0, "disagree": 0, "too_close_to_tell": 1}, "mean_difference": 0.005, "mean_absolute_difference_as_percent_of_the_mean_size": null, "mean_absolute_difference_in_changes_between_members_as_percent_of_their_mean_size": null}, "HSE06 against r²SCAN": {"on_each_member's_sign": {"agree": 1, "disagree": 0, "too_close_to_tell": 1}, "on_each_pair's_order": {"agree": 0, "disagree": 0, "too_close_to_tell": 1}, "mean_difference": 0.005, "mean_absolute_difference_as_percent_of_the_mean_size": null, "mean_absolute_difference_in_changes_between_members_as_percent_of_their_mean_size": null}}}, {"quantity": "the mean over a film of the O 1s shift of the most changed O within 4 Å at charge −1 (with two electrons trapped on metals), with the hole, in eV", "methods_and_checks": ["Plane-wave PAW DFT in VASP 6.6.1, with the potentials In_d, Ga_d_GW, Zn, O and H, at 450 eV, in a periodic amorphous cell of about 72 metal atoms, made self-consistent at the one k-point (¼, ¼, ¼). Each run begins with a rough one in PBEsol, which in a charged cell gives a BRMIX warning, as it starts from neutral atoms. Every run is a single point at a structure that r²SCAN relaxed in our DFT code, in a cell that a learned potential had quenched. A defect's structure is a minimum from a search about one site. It needn't be the lowest there, nor its charge the stable one. The cell has one defect for about 100 O, and a uniform background cancels any charge. Its O are matched to the perfect film's by the least movement, which also names any vacant site, and a distance from the defect is from the nearest of that site and its H. r²SCAN and LAK are meta-GGAs, and HSE06 is a screened hybrid. A shift is a core electron's binding energy, as XPS sees it, less its element's mean in the perfect cell. An initial-state shift has no hole, and is that of the depth of r²SCAN's 1s level, for the metals too. A shift with the hole comes from the cost in total energy of taking an electron from one atom's O 1s, In 3d, Ga 2p or Zn 2p shell and out of the cell, while the valence electrons relax, without spin, and the atoms and the other core electrons are held. That cost less the 1s level's depth is set against its mean over eight O, or two atoms of that metal, drawn at random from the perfect cell, and the difference is added to the initial-state shift. A defect's cell is aligned with the perfect one on the levels of the half of the atoms that lie furthest from the defect. The atoms described are any hydroxyl's O, the nearest metal to any H on metal and, where electrons are trapped, the nearby metal or pair of metals whose spheres gain most s electrons in r²SCAN. Beside an H, those must also match the metals that hold the electrons in our DFT code. If that leaves no O or no metal, the most changed one is added, which is that within 4 Å whose 1s level the defect moves most, up or down. In, Ga and Zn count as bonded to O within 2.65, 2.35 and 2.5 Å, and to H within 2.45, 2.2 and 2.25, and H to O within 1.3. An initial-state shift can have the wrong sign beside a defect: in our first 450 or so defects, r²SCAN's hole added 0.4 to 1.0 eV at a hydroxyl, and took 0.3 to 1.0 eV from a metal with trapped electrons, 0.2 ± 0.1 from a hydride's metal and 0.1 ± 0.2 from an O beside a vacancy. Beside a charged defect that was alone, with no free carriers, the shifts would be roughly 0.2 eV higher for each positive charge and lower for each negative one, which can be 100% of them, and that isn't added. The few drawn atoms leave the zero of the shifts with a hole unsure by about 0.04 eV, or 8% of a shift of 0.5 eV. In five defects' cells, a cutoff of 600 eV or four k-points moved r²SCAN's shifts by at most 0.01 eV, or 2% of their mean size. Between gases, such shifts were within about 5% of those of PySCF with all electrons, though each metal had only two or three gases. No larger cell was tried, and no second code has repeated a film. Against hydroxyls' measured O 1s shifts in eight crystalline hydroxides and oxyhydroxides, r²SCAN's were 14% (0.16 eV) off on average, mostly too small, which passes our bar of 25%. LAK's and HSE06's were 12% off. In amorphous InGaZnO₄, ZnGa₂O₄ and ZnAl₂O₄, seven separations of O 1s from a metal's line, less the same in that metal's own oxide, were 92% (0.23 eV) off in r²SCAN, which misses that bar, though the sources themselves scatter by 0.1 to 0.3 eV. The shifts of metal–metal bonds in GaSe and InSe had the right sign and were 33% too small, but are too few for a test. No shift at a vacancy or a hydride was checked. Sites with no such form, which can be most of them, give no value. Two sites that lead to one form count once, and a quantity is over those that have it in all its methods. The methods share their atoms, so they can agree on a difference that is only the sample's scatter."], "members": [{"member": "In:Ga:Zn = 5:1:3, cooled at 10 K/ps", "note": "Over 18 values, with a standard error of about 0.10. In 15, the form is shallow in r²SCAN, and may ionise in a larger cell. In 13, the form lies over another that a wider search found at its site. In 18, the form is of a sort that in HSE06 is almost never as stable as charge +1, except in Ga-rich films with no In.", "r²SCAN": -0.52, "LAK": -0.55, "HSE06": -0.56}, {"member": "In:Ga:Zn = 5:1:6, cooled at 10 K/ps", "note": "Over 28 values, with a standard error of about 0.11. In 23, the form is shallow in r²SCAN, and may ionise in a larger cell. In 28, the form is of a sort that in HSE06 is almost never as stable as charge +1, except in Ga-rich films with no In. In 4, the form leaves a lasting rearrangement of the film. In 18, the form lies over another that a wider search found at its site. In 3, the form relaxes to another structure in HSE06.", "r²SCAN": -0.3, "LAK": -0.32, "HSE06": -0.33}], "agreement": {"margin": 0.15, "all methods": {"on_each_member's_sign": {"agree": 2, "disagree": 0}, "on_each_pair's_order": {"agree": 1, "disagree": 0}}, "LAK against r²SCAN": {"on_each_member's_sign": {"agree": 2, "disagree": 0}, "on_each_pair's_order": {"agree": 1, "disagree": 0}, "mean_difference": -0.025, "mean_absolute_difference_as_percent_of_the_mean_size": 6.1, "mean_absolute_difference_in_changes_between_members_as_percent_of_their_mean_size": 4.5}, "HSE06 against r²SCAN": {"on_each_member's_sign": {"agree": 2, "disagree": 0}, "on_each_pair's_order": {"agree": 1, "disagree": 0}, "mean_difference": -0.035, "mean_absolute_difference_as_percent_of_the_mean_size": 8.5, "mean_absolute_difference_in_changes_between_members_as_percent_of_their_mean_size": 4.5}}}, {"quantity": "the mean over a film of the Zn 2p shift of the nearest metal to an H on metal at charge +1, with the hole, in eV", "methods_and_checks": ["Plane-wave PAW DFT in VASP 6.6.1, with the potentials In_d, Ga_d_GW, Zn, O and H, at 450 eV, in a periodic amorphous cell of about 72 metal atoms, made self-consistent at the one k-point (¼, ¼, ¼). Each run begins with a rough one in PBEsol, which in a charged cell gives a BRMIX warning, as it starts from neutral atoms. Every run is a single point at a structure that r²SCAN relaxed in our DFT code, in a cell that a learned potential had quenched. A defect's structure is a minimum from a search about one site. It needn't be the lowest there, nor its charge the stable one. The cell has one defect for about 100 O, and a uniform background cancels any charge. Its O are matched to the perfect film's by the least movement, which also names any vacant site, and a distance from the defect is from the nearest of that site and its H. r²SCAN and LAK are meta-GGAs, and HSE06 is a screened hybrid. A shift is a core electron's binding energy, as XPS sees it, less its element's mean in the perfect cell. An initial-state shift has no hole, and is that of the depth of r²SCAN's 1s level, for the metals too. A shift with the hole comes from the cost in total energy of taking an electron from one atom's O 1s, In 3d, Ga 2p or Zn 2p shell and out of the cell, while the valence electrons relax, without spin, and the atoms and the other core electrons are held. That cost less the 1s level's depth is set against its mean over eight O, or two atoms of that metal, drawn at random from the perfect cell, and the difference is added to the initial-state shift. A defect's cell is aligned with the perfect one on the levels of the half of the atoms that lie furthest from the defect. The atoms described are any hydroxyl's O, the nearest metal to any H on metal and, where electrons are trapped, the nearby metal or pair of metals whose spheres gain most s electrons in r²SCAN. Beside an H, those must also match the metals that hold the electrons in our DFT code. If that leaves no O or no metal, the most changed one is added, which is that within 4 Å whose 1s level the defect moves most, up or down. In, Ga and Zn count as bonded to O within 2.65, 2.35 and 2.5 Å, and to H within 2.45, 2.2 and 2.25, and H to O within 1.3. An initial-state shift can have the wrong sign beside a defect: in our first 450 or so defects, r²SCAN's hole added 0.4 to 1.0 eV at a hydroxyl, and took 0.3 to 1.0 eV from a metal with trapped electrons, 0.2 ± 0.1 from a hydride's metal and 0.1 ± 0.2 from an O beside a vacancy. Beside a charged defect that was alone, with no free carriers, the shifts would be roughly 0.2 eV higher for each positive charge and lower for each negative one, which can be 100% of them, and that isn't added. The few drawn atoms leave the zero of the shifts with a hole unsure by about 0.04 eV, or 8% of a shift of 0.5 eV. In five defects' cells, a cutoff of 600 eV or four k-points moved r²SCAN's shifts by at most 0.01 eV, or 2% of their mean size. Between gases, such shifts were within about 5% of those of PySCF with all electrons, though each metal had only two or three gases. No larger cell was tried, and no second code has repeated a film. Against hydroxyls' measured O 1s shifts in eight crystalline hydroxides and oxyhydroxides, r²SCAN's were 14% (0.16 eV) off on average, mostly too small, which passes our bar of 25%. LAK's and HSE06's were 12% off. In amorphous InGaZnO₄, ZnGa₂O₄ and ZnAl₂O₄, seven separations of O 1s from a metal's line, less the same in that metal's own oxide, were 92% (0.23 eV) off in r²SCAN, which misses that bar, though the sources themselves scatter by 0.1 to 0.3 eV. The shifts of metal–metal bonds in GaSe and InSe had the right sign and were 33% too small, but are too few for a test. No shift at a vacancy or a hydride was checked. Sites with no such form, which can be most of them, give no value. Two sites that lead to one form count once, and a quantity is over those that have it in all its methods. The methods share their atoms, so they can agree on a difference that is only the sample's scatter."], "members": [{"member": "In:Ga:Zn = 5:1:3, cooled at 10 K/ps", "note": "Over 6 values, with a standard error of about 0.08. In 1, the form leaves a lasting rearrangement of the film.", "r²SCAN": 0.55, "LAK": 0.55, "HSE06": 0.56}, {"member": "In:Ga:Zn = 5:1:6, cooled at 10 K/ps", "note": "Over 8 values, with a standard error of about 0.04. In 2, the form leaves a lasting rearrangement of the film.", "r²SCAN": 0.27, "LAK": 0.25, "HSE06": 0.26}], "agreement": {"margin": 0.12, "all methods": {"on_each_member's_sign": {"agree": 2, "disagree": 0}, "on_each_pair's_order": {"agree": 1, "disagree": 0}}, "LAK against r²SCAN": {"on_each_member's_sign": {"agree": 2, "disagree": 0}, "on_each_pair's_order": {"agree": 1, "disagree": 0}, "mean_difference": -0.01, "mean_absolute_difference_as_percent_of_the_mean_size": 2.4, "mean_absolute_difference_in_changes_between_members_as_percent_of_their_mean_size": 7.1}, "HSE06 against r²SCAN": {"on_each_member's_sign": {"agree": 2, "disagree": 0}, "on_each_pair's_order": {"agree": 1, "disagree": 0}, "mean_difference": 0.0, "mean_absolute_difference_as_percent_of_the_mean_size": 2.4, "mean_absolute_difference_in_changes_between_members_as_percent_of_their_mean_size": 7.1}}}, {"quantity": "the mean over a film of the Zn 2p shift of the nearest metal to an H on metal at charge −1 (with two electrons trapped on metals), with the hole, in eV", "methods_and_checks": ["Plane-wave PAW DFT in VASP 6.6.1, with the potentials In_d, Ga_d_GW, Zn, O and H, at 450 eV, in a periodic amorphous cell of about 72 metal atoms, made self-consistent at the one k-point (¼, ¼, ¼). Each run begins with a rough one in PBEsol, which in a charged cell gives a BRMIX warning, as it starts from neutral atoms. Every run is a single point at a structure that r²SCAN relaxed in our DFT code, in a cell that a learned potential had quenched. A defect's structure is a minimum from a search about one site. It needn't be the lowest there, nor its charge the stable one. The cell has one defect for about 100 O, and a uniform background cancels any charge. Its O are matched to the perfect film's by the least movement, which also names any vacant site, and a distance from the defect is from the nearest of that site and its H. r²SCAN and LAK are meta-GGAs, and HSE06 is a screened hybrid. A shift is a core electron's binding energy, as XPS sees it, less its element's mean in the perfect cell. An initial-state shift has no hole, and is that of the depth of r²SCAN's 1s level, for the metals too. A shift with the hole comes from the cost in total energy of taking an electron from one atom's O 1s, In 3d, Ga 2p or Zn 2p shell and out of the cell, while the valence electrons relax, without spin, and the atoms and the other core electrons are held. That cost less the 1s level's depth is set against its mean over eight O, or two atoms of that metal, drawn at random from the perfect cell, and the difference is added to the initial-state shift. A defect's cell is aligned with the perfect one on the levels of the half of the atoms that lie furthest from the defect. The atoms described are any hydroxyl's O, the nearest metal to any H on metal and, where electrons are trapped, the nearby metal or pair of metals whose spheres gain most s electrons in r²SCAN. Beside an H, those must also match the metals that hold the electrons in our DFT code. If that leaves no O or no metal, the most changed one is added, which is that within 4 Å whose 1s level the defect moves most, up or down. In, Ga and Zn count as bonded to O within 2.65, 2.35 and 2.5 Å, and to H within 2.45, 2.2 and 2.25, and H to O within 1.3. An initial-state shift can have the wrong sign beside a defect: in our first 450 or so defects, r²SCAN's hole added 0.4 to 1.0 eV at a hydroxyl, and took 0.3 to 1.0 eV from a metal with trapped electrons, 0.2 ± 0.1 from a hydride's metal and 0.1 ± 0.2 from an O beside a vacancy. Beside a charged defect that was alone, with no free carriers, the shifts would be roughly 0.2 eV higher for each positive charge and lower for each negative one, which can be 100% of them, and that isn't added. The few drawn atoms leave the zero of the shifts with a hole unsure by about 0.04 eV, or 8% of a shift of 0.5 eV. In five defects' cells, a cutoff of 600 eV or four k-points moved r²SCAN's shifts by at most 0.01 eV, or 2% of their mean size. Between gases, such shifts were within about 5% of those of PySCF with all electrons, though each metal had only two or three gases. No larger cell was tried, and no second code has repeated a film. Against hydroxyls' measured O 1s shifts in eight crystalline hydroxides and oxyhydroxides, r²SCAN's were 14% (0.16 eV) off on average, mostly too small, which passes our bar of 25%. LAK's and HSE06's were 12% off. In amorphous InGaZnO₄, ZnGa₂O₄ and ZnAl₂O₄, seven separations of O 1s from a metal's line, less the same in that metal's own oxide, were 92% (0.23 eV) off in r²SCAN, which misses that bar, though the sources themselves scatter by 0.1 to 0.3 eV. The shifts of metal–metal bonds in GaSe and InSe had the right sign and were 33% too small, but are too few for a test. No shift at a vacancy or a hydride was checked. Sites with no such form, which can be most of them, give no value. Two sites that lead to one form count once, and a quantity is over those that have it in all its methods. The methods share their atoms, so they can agree on a difference that is only the sample's scatter."], "members": [{"member": "In:Ga:Zn = 5:1:3, cooled at 10 K/ps", "note": "Over 10 values, with a standard error of about 0.13. In 8, the form is shallow in r²SCAN, and may ionise in a larger cell. In 8, the form lies over another that a wider search found at its site. In 10, the form is of a sort that in HSE06 is almost never as stable as charge +1, except in Ga-rich films with no In.", "r²SCAN": -0.12, "LAK": -0.17, "HSE06": -0.15}, {"member": "In:Ga:Zn = 5:1:6, cooled at 10 K/ps", "note": "Over 13 values, with a standard error of about 0.05. In 9, the form is shallow in r²SCAN, and may ionise in a larger cell. In 13, the form is of a sort that in HSE06 is almost never as stable as charge +1, except in Ga-rich films with no In. In 2, the form leaves a lasting rearrangement of the film. In 8, the form lies over another that a wider search found at its site. In 2, the form relaxes to another structure in HSE06.", "r²SCAN": 0.18, "LAK": 0.14, "HSE06": 0.14}], "agreement": {"margin": 0.18, "all methods": {"on_each_member's_sign": {"agree": 0, "disagree": 0, "too_close_to_tell": 2}, "on_each_pair's_order": {"agree": 1, "disagree": 0}}, "LAK against r²SCAN": {"on_each_member's_sign": {"agree": 0, "disagree": 0, "too_close_to_tell": 2}, "on_each_pair's_order": {"agree": 1, "disagree": 0}, "mean_difference": -0.045, "mean_absolute_difference_as_percent_of_the_mean_size": null, "mean_absolute_difference_in_changes_between_members_as_percent_of_their_mean_size": 3.3}, "HSE06 against r²SCAN": {"on_each_member's_sign": {"agree": 0, "disagree": 0, "too_close_to_tell": 2}, "on_each_pair's_order": {"agree": 1, "disagree": 0}, "mean_difference": -0.035, "mean_absolute_difference_as_percent_of_the_mean_size": null, "mean_absolute_difference_in_changes_between_members_as_percent_of_their_mean_size": 3.3}}}, {"quantity": "the mean over a film of the change from the perfect film in the mean initial-state shift of the O within 4 Å of the defect at charge +1, in eV", "methods_and_checks": ["Plane-wave PAW DFT in VASP 6.6.1, with the potentials In_d, Ga_d_GW, Zn, O and H, at 450 eV, in a periodic amorphous cell of about 72 metal atoms, made self-consistent at the one k-point (¼, ¼, ¼). Each run begins with a rough one in PBEsol, which in a charged cell gives a BRMIX warning, as it starts from neutral atoms. Every run is a single point at a structure that r²SCAN relaxed in our DFT code, in a cell that a learned potential had quenched. A defect's structure is a minimum from a search about one site. It needn't be the lowest there, nor its charge the stable one. The cell has one defect for about 100 O, and a uniform background cancels any charge. Its O are matched to the perfect film's by the least movement, which also names any vacant site, and a distance from the defect is from the nearest of that site and its H. r²SCAN and LAK are meta-GGAs, and HSE06 is a screened hybrid. A shift is a core electron's binding energy, as XPS sees it, less its element's mean in the perfect cell. An initial-state shift has no hole, and is that of the depth of r²SCAN's 1s level, for the metals too. A shift with the hole comes from the cost in total energy of taking an electron from one atom's O 1s, In 3d, Ga 2p or Zn 2p shell and out of the cell, while the valence electrons relax, without spin, and the atoms and the other core electrons are held. That cost less the 1s level's depth is set against its mean over eight O, or two atoms of that metal, drawn at random from the perfect cell, and the difference is added to the initial-state shift. A defect's cell is aligned with the perfect one on the levels of the half of the atoms that lie furthest from the defect. The atoms described are any hydroxyl's O, the nearest metal to any H on metal and, where electrons are trapped, the nearby metal or pair of metals whose spheres gain most s electrons in r²SCAN. Beside an H, those must also match the metals that hold the electrons in our DFT code. If that leaves no O or no metal, the most changed one is added, which is that within 4 Å whose 1s level the defect moves most, up or down. In, Ga and Zn count as bonded to O within 2.65, 2.35 and 2.5 Å, and to H within 2.45, 2.2 and 2.25, and H to O within 1.3. An initial-state shift can have the wrong sign beside a defect: in our first 450 or so defects, r²SCAN's hole added 0.4 to 1.0 eV at a hydroxyl, and took 0.3 to 1.0 eV from a metal with trapped electrons, 0.2 ± 0.1 from a hydride's metal and 0.1 ± 0.2 from an O beside a vacancy. Beside a charged defect that was alone, with no free carriers, the shifts would be roughly 0.2 eV higher for each positive charge and lower for each negative one, which can be 100% of them, and that isn't added. The few drawn atoms leave the zero of the shifts with a hole unsure by about 0.04 eV, or 8% of a shift of 0.5 eV. In five defects' cells, a cutoff of 600 eV or four k-points moved r²SCAN's shifts by at most 0.01 eV, or 2% of their mean size. Between gases, such shifts were within about 5% of those of PySCF with all electrons, though each metal had only two or three gases. No larger cell was tried, and no second code has repeated a film. Against hydroxyls' measured O 1s shifts in eight crystalline hydroxides and oxyhydroxides, r²SCAN's were 14% (0.16 eV) off on average, mostly too small, which passes our bar of 25%. LAK's and HSE06's were 12% off. In amorphous InGaZnO₄, ZnGa₂O₄ and ZnAl₂O₄, seven separations of O 1s from a metal's line, less the same in that metal's own oxide, were 92% (0.23 eV) off in r²SCAN, which misses that bar, though the sources themselves scatter by 0.1 to 0.3 eV. The shifts of metal–metal bonds in GaSe and InSe had the right sign and were 33% too small, but are too few for a test. No shift at a vacancy or a hydride was checked. Sites with no such form, which can be most of them, give no value. Two sites that lead to one form count once, and a quantity is over those that have it in all its methods. The methods share their atoms, so they can agree on a difference that is only the sample's scatter."], "members": [{"member": "In:Ga:Zn = 5:1:3, cooled at 10 K/ps", "note": "Over 18 values, with a standard error of about 0.02. In 2, the form relaxes to another structure in HSE06. In 2, the form leaves a lasting rearrangement of the film.", "r²SCAN": 0.07}, {"member": "In:Ga:Zn = 5:1:6, cooled at 10 K/ps", "note": "Over 21 values, with a standard error of about 0.02. In 4, the form leaves a lasting rearrangement of the film. In 1, the form lies over another that a wider search found at its site.", "r²SCAN": 0.09}]}, {"quantity": "the mean over a film of the change from the perfect film in the mean initial-state shift of the O within 4 Å of the defect at charge −1 (with two electrons trapped on metals), in eV", "methods_and_checks": ["Plane-wave PAW DFT in VASP 6.6.1, with the potentials In_d, Ga_d_GW, Zn, O and H, at 450 eV, in a periodic amorphous cell of about 72 metal atoms, made self-consistent at the one k-point (¼, ¼, ¼). Each run begins with a rough one in PBEsol, which in a charged cell gives a BRMIX warning, as it starts from neutral atoms. Every run is a single point at a structure that r²SCAN relaxed in our DFT code, in a cell that a learned potential had quenched. A defect's structure is a minimum from a search about one site. It needn't be the lowest there, nor its charge the stable one. The cell has one defect for about 100 O, and a uniform background cancels any charge. Its O are matched to the perfect film's by the least movement, which also names any vacant site, and a distance from the defect is from the nearest of that site and its H. r²SCAN and LAK are meta-GGAs, and HSE06 is a screened hybrid. A shift is a core electron's binding energy, as XPS sees it, less its element's mean in the perfect cell. An initial-state shift has no hole, and is that of the depth of r²SCAN's 1s level, for the metals too. A shift with the hole comes from the cost in total energy of taking an electron from one atom's O 1s, In 3d, Ga 2p or Zn 2p shell and out of the cell, while the valence electrons relax, without spin, and the atoms and the other core electrons are held. That cost less the 1s level's depth is set against its mean over eight O, or two atoms of that metal, drawn at random from the perfect cell, and the difference is added to the initial-state shift. A defect's cell is aligned with the perfect one on the levels of the half of the atoms that lie furthest from the defect. The atoms described are any hydroxyl's O, the nearest metal to any H on metal and, where electrons are trapped, the nearby metal or pair of metals whose spheres gain most s electrons in r²SCAN. Beside an H, those must also match the metals that hold the electrons in our DFT code. If that leaves no O or no metal, the most changed one is added, which is that within 4 Å whose 1s level the defect moves most, up or down. In, Ga and Zn count as bonded to O within 2.65, 2.35 and 2.5 Å, and to H within 2.45, 2.2 and 2.25, and H to O within 1.3. An initial-state shift can have the wrong sign beside a defect: in our first 450 or so defects, r²SCAN's hole added 0.4 to 1.0 eV at a hydroxyl, and took 0.3 to 1.0 eV from a metal with trapped electrons, 0.2 ± 0.1 from a hydride's metal and 0.1 ± 0.2 from an O beside a vacancy. Beside a charged defect that was alone, with no free carriers, the shifts would be roughly 0.2 eV higher for each positive charge and lower for each negative one, which can be 100% of them, and that isn't added. The few drawn atoms leave the zero of the shifts with a hole unsure by about 0.04 eV, or 8% of a shift of 0.5 eV. In five defects' cells, a cutoff of 600 eV or four k-points moved r²SCAN's shifts by at most 0.01 eV, or 2% of their mean size. Between gases, such shifts were within about 5% of those of PySCF with all electrons, though each metal had only two or three gases. No larger cell was tried, and no second code has repeated a film. Against hydroxyls' measured O 1s shifts in eight crystalline hydroxides and oxyhydroxides, r²SCAN's were 14% (0.16 eV) off on average, mostly too small, which passes our bar of 25%. LAK's and HSE06's were 12% off. In amorphous InGaZnO₄, ZnGa₂O₄ and ZnAl₂O₄, seven separations of O 1s from a metal's line, less the same in that metal's own oxide, were 92% (0.23 eV) off in r²SCAN, which misses that bar, though the sources themselves scatter by 0.1 to 0.3 eV. The shifts of metal–metal bonds in GaSe and InSe had the right sign and were 33% too small, but are too few for a test. No shift at a vacancy or a hydride was checked. Sites with no such form, which can be most of them, give no value. Two sites that lead to one form count once, and a quantity is over those that have it in all its methods. The methods share their atoms, so they can agree on a difference that is only the sample's scatter."], "members": [{"member": "In:Ga:Zn = 5:1:3, cooled at 10 K/ps", "note": "Over 18 values, with a standard error of about 0.02. In 15, the form is shallow in r²SCAN, and may ionise in a larger cell. In 13, the form lies over another that a wider search found at its site. In 18, the form is of a sort that in HSE06 is almost never as stable as charge +1, except in Ga-rich films with no In.", "r²SCAN": -0.1}, {"member": "In:Ga:Zn = 5:1:6, cooled at 10 K/ps", "note": "Over 28 values, with a standard error of about 0.01. In 23, the form is shallow in r²SCAN, and may ionise in a larger cell. In 28, the form is of a sort that in HSE06 is almost never as stable as charge +1, except in Ga-rich films with no In. In 4, the form leaves a lasting rearrangement of the film. In 18, the form lies over another that a wider search found at its site. In 3, the form relaxes to another structure in HSE06.", "r²SCAN": -0.05}]}, {"quantity": "the mean over a film of the change from the perfect film in the number of the cell's O with an initial-state shift of over +0.8 eV at charge +1", "methods_and_checks": ["Plane-wave PAW DFT in VASP 6.6.1, with the potentials In_d, Ga_d_GW, Zn, O and H, at 450 eV, in a periodic amorphous cell of about 72 metal atoms, made self-consistent at the one k-point (¼, ¼, ¼). Each run begins with a rough one in PBEsol, which in a charged cell gives a BRMIX warning, as it starts from neutral atoms. Every run is a single point at a structure that r²SCAN relaxed in our DFT code, in a cell that a learned potential had quenched. A defect's structure is a minimum from a search about one site. It needn't be the lowest there, nor its charge the stable one. The cell has one defect for about 100 O, and a uniform background cancels any charge. Its O are matched to the perfect film's by the least movement, which also names any vacant site, and a distance from the defect is from the nearest of that site and its H. r²SCAN and LAK are meta-GGAs, and HSE06 is a screened hybrid. A shift is a core electron's binding energy, as XPS sees it, less its element's mean in the perfect cell. An initial-state shift has no hole, and is that of the depth of r²SCAN's 1s level, for the metals too. A shift with the hole comes from the cost in total energy of taking an electron from one atom's O 1s, In 3d, Ga 2p or Zn 2p shell and out of the cell, while the valence electrons relax, without spin, and the atoms and the other core electrons are held. That cost less the 1s level's depth is set against its mean over eight O, or two atoms of that metal, drawn at random from the perfect cell, and the difference is added to the initial-state shift. A defect's cell is aligned with the perfect one on the levels of the half of the atoms that lie furthest from the defect. The atoms described are any hydroxyl's O, the nearest metal to any H on metal and, where electrons are trapped, the nearby metal or pair of metals whose spheres gain most s electrons in r²SCAN. Beside an H, those must also match the metals that hold the electrons in our DFT code. If that leaves no O or no metal, the most changed one is added, which is that within 4 Å whose 1s level the defect moves most, up or down. In, Ga and Zn count as bonded to O within 2.65, 2.35 and 2.5 Å, and to H within 2.45, 2.2 and 2.25, and H to O within 1.3. An initial-state shift can have the wrong sign beside a defect: in our first 450 or so defects, r²SCAN's hole added 0.4 to 1.0 eV at a hydroxyl, and took 0.3 to 1.0 eV from a metal with trapped electrons, 0.2 ± 0.1 from a hydride's metal and 0.1 ± 0.2 from an O beside a vacancy. Beside a charged defect that was alone, with no free carriers, the shifts would be roughly 0.2 eV higher for each positive charge and lower for each negative one, which can be 100% of them, and that isn't added. The few drawn atoms leave the zero of the shifts with a hole unsure by about 0.04 eV, or 8% of a shift of 0.5 eV. In five defects' cells, a cutoff of 600 eV or four k-points moved r²SCAN's shifts by at most 0.01 eV, or 2% of their mean size. Between gases, such shifts were within about 5% of those of PySCF with all electrons, though each metal had only two or three gases. No larger cell was tried, and no second code has repeated a film. Against hydroxyls' measured O 1s shifts in eight crystalline hydroxides and oxyhydroxides, r²SCAN's were 14% (0.16 eV) off on average, mostly too small, which passes our bar of 25%. LAK's and HSE06's were 12% off. In amorphous InGaZnO₄, ZnGa₂O₄ and ZnAl₂O₄, seven separations of O 1s from a metal's line, less the same in that metal's own oxide, were 92% (0.23 eV) off in r²SCAN, which misses that bar, though the sources themselves scatter by 0.1 to 0.3 eV. The shifts of metal–metal bonds in GaSe and InSe had the right sign and were 33% too small, but are too few for a test. No shift at a vacancy or a hydride was checked. Sites with no such form, which can be most of them, give no value. Two sites that lead to one form count once, and a quantity is over those that have it in all its methods. The methods share their atoms, so they can agree on a difference that is only the sample's scatter."], "members": [{"member": "In:Ga:Zn = 5:1:3, cooled at 10 K/ps", "note": "Over 18 values, with a standard error of about 0.17. In 2, the form relaxes to another structure in HSE06. In 2, the form leaves a lasting rearrangement of the film.", "r²SCAN": 0.22}, {"member": "In:Ga:Zn = 5:1:6, cooled at 10 K/ps", "note": "Over 21 values, with a standard error of about 0.18. In 4, the form leaves a lasting rearrangement of the film. In 1, the form lies over another that a wider search found at its site.", "r²SCAN": 0.57}]}, {"quantity": "the mean over a film of the change from the perfect film in the number of the cell's O with an initial-state shift of over +0.8 eV at charge −1 (with two electrons trapped on metals)", "methods_and_checks": ["Plane-wave PAW DFT in VASP 6.6.1, with the potentials In_d, Ga_d_GW, Zn, O and H, at 450 eV, in a periodic amorphous cell of about 72 metal atoms, made self-consistent at the one k-point (¼, ¼, ¼). Each run begins with a rough one in PBEsol, which in a charged cell gives a BRMIX warning, as it starts from neutral atoms. Every run is a single point at a structure that r²SCAN relaxed in our DFT code, in a cell that a learned potential had quenched. A defect's structure is a minimum from a search about one site. It needn't be the lowest there, nor its charge the stable one. The cell has one defect for about 100 O, and a uniform background cancels any charge. Its O are matched to the perfect film's by the least movement, which also names any vacant site, and a distance from the defect is from the nearest of that site and its H. r²SCAN and LAK are meta-GGAs, and HSE06 is a screened hybrid. A shift is a core electron's binding energy, as XPS sees it, less its element's mean in the perfect cell. An initial-state shift has no hole, and is that of the depth of r²SCAN's 1s level, for the metals too. A shift with the hole comes from the cost in total energy of taking an electron from one atom's O 1s, In 3d, Ga 2p or Zn 2p shell and out of the cell, while the valence electrons relax, without spin, and the atoms and the other core electrons are held. That cost less the 1s level's depth is set against its mean over eight O, or two atoms of that metal, drawn at random from the perfect cell, and the difference is added to the initial-state shift. A defect's cell is aligned with the perfect one on the levels of the half of the atoms that lie furthest from the defect. The atoms described are any hydroxyl's O, the nearest metal to any H on metal and, where electrons are trapped, the nearby metal or pair of metals whose spheres gain most s electrons in r²SCAN. Beside an H, those must also match the metals that hold the electrons in our DFT code. If that leaves no O or no metal, the most changed one is added, which is that within 4 Å whose 1s level the defect moves most, up or down. In, Ga and Zn count as bonded to O within 2.65, 2.35 and 2.5 Å, and to H within 2.45, 2.2 and 2.25, and H to O within 1.3. An initial-state shift can have the wrong sign beside a defect: in our first 450 or so defects, r²SCAN's hole added 0.4 to 1.0 eV at a hydroxyl, and took 0.3 to 1.0 eV from a metal with trapped electrons, 0.2 ± 0.1 from a hydride's metal and 0.1 ± 0.2 from an O beside a vacancy. Beside a charged defect that was alone, with no free carriers, the shifts would be roughly 0.2 eV higher for each positive charge and lower for each negative one, which can be 100% of them, and that isn't added. The few drawn atoms leave the zero of the shifts with a hole unsure by about 0.04 eV, or 8% of a shift of 0.5 eV. In five defects' cells, a cutoff of 600 eV or four k-points moved r²SCAN's shifts by at most 0.01 eV, or 2% of their mean size. Between gases, such shifts were within about 5% of those of PySCF with all electrons, though each metal had only two or three gases. No larger cell was tried, and no second code has repeated a film. Against hydroxyls' measured O 1s shifts in eight crystalline hydroxides and oxyhydroxides, r²SCAN's were 14% (0.16 eV) off on average, mostly too small, which passes our bar of 25%. LAK's and HSE06's were 12% off. In amorphous InGaZnO₄, ZnGa₂O₄ and ZnAl₂O₄, seven separations of O 1s from a metal's line, less the same in that metal's own oxide, were 92% (0.23 eV) off in r²SCAN, which misses that bar, though the sources themselves scatter by 0.1 to 0.3 eV. The shifts of metal–metal bonds in GaSe and InSe had the right sign and were 33% too small, but are too few for a test. No shift at a vacancy or a hydride was checked. Sites with no such form, which can be most of them, give no value. Two sites that lead to one form count once, and a quantity is over those that have it in all its methods. The methods share their atoms, so they can agree on a difference that is only the sample's scatter."], "members": [{"member": "In:Ga:Zn = 5:1:3, cooled at 10 K/ps", "note": "Over 18 values, with a standard error of about 0.11. In 15, the form is shallow in r²SCAN, and may ionise in a larger cell. In 13, the form lies over another that a wider search found at its site. In 18, the form is of a sort that in HSE06 is almost never as stable as charge +1, except in Ga-rich films with no In.", "r²SCAN": 0.11}, {"member": "In:Ga:Zn = 5:1:6, cooled at 10 K/ps", "note": "Over 28 values, with a standard error of about 0.15. In 23, the form is shallow in r²SCAN, and may ionise in a larger cell. In 28, the form is of a sort that in HSE06 is almost never as stable as charge +1, except in Ga-rich films with no In. In 4, the form leaves a lasting rearrangement of the film. In 18, the form lies over another that a wider search found at its site. In 3, the form relaxes to another structure in HSE06.", "r²SCAN": 0.0}]}]}